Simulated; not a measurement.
{"formula": "GaTa2F11", "space_group": "Ibam", "property": "relaxed structure and formation energy", "method": {"name": "r²SCAN", "program": "dft", "known_error": "On oxides and halides in our tests, it missed measured formation enthalpies by 0.07 eV per atom and volumes by 1% on average. Its competing phases and elements may have used any of our builds. Put on one zero, their energies agreed within 0.13 meV per atom in nine of ten, but about one magnetic run in fifty ended in another state."}, "notes": ["The values with spin–orbit coupling rest on a further run, with no atom moved. All the others leave it out.", "The hull is built from a list of measured and predicted phases of these elements, in the same method. Most of those were relaxed by a learned potential and then loosely by DFT, which in a few left the potential's cell as it was.", "In our tests the cohesive energies of 22 transition metals missed by 0.4 eV per atom on average, and a compound carries its elements' errors in proportion.", "A label such as F1 counts that element's sites, in the structure's order.", "The formation energy is relative to α-Ga, bcc Ta and F₂ molecules.", "Our list of phases has no other structure of this formula, so none was compared.", "The gap of a halide in r²SCAN is typically 25 to 35% too narrow, by our tests.", "With spin–orbit coupling a gap in r²SCAN is usually too narrow, so it needn't be nearer the real one than the gap without."], "structure": {"cell": {"a": 7.853, "b": 10.097, "c": 11.927}, "sites": [["Ga", "4a", 0, 0, 0.25], ["Ta", "8j", 0.1143, 0.3144, 0], ["F", "4d", 0.5, 0, 0], ["F", "8j", 0.1342, 0.7103, 0], ["F", "16k", 0.0993, 0.181, 0.1115], ["F", "16k", 0.2376, 0.4038, 0.1129]], "relaxed_in": "r²SCAN", "before_relaxation": {"source": "a calculated one from the Alexandria database", "space_group": "Ibam", "cell": {"a": 8.097, "b": 10.38, "c": 11.58}, "sites": [["Ga", "4a", 0, 0, 0.25], ["Ta", "8j", 0.1085, 0.3157, 0], ["F", "4d", 0.5, 0, 0], ["F", "8j", 0.1314, 0.7077, 0], ["F", "16k", 0.1, 0.1827, 0.1147], ["F", "16k", 0.2324, 0.4016, 0.1172]]}}, "values": {"formation_energy_eV_per_atom": -3.192, "energy_above_hull_meV_per_atom": 58, "cohesive_energy_eV_per_atom": 5.22, "band_gap_eV": 3.76, "gap_is_direct": false, "least_direct_gap_eV": 3.78, "density_g_per_cm3": 4.5, "volume_Å3_per_atom": 16.89, "magnetic_order": "none", "formation_energy_with_spin_orbit_eV_per_atom": -3.189, "band_gap_with_spin_orbit_eV": 3.64, "least_direct_gap_with_spin_orbit_eV": 3.66, "dimensions_of_bonding": 3, "is_polar": false, "nearest_neighbours_Å": {"Ta–F": 1.89, "Ga–F": 2.58}, "neighbours": {"Ga": "8 F (4 at 2.58 and 4 at 2.80 Å)", "Ta": "7 F at 1.89 to 2.24 Å", "F1": "2 Ta at 2.08 Å (180° apart)", "F2": "2 Ta at 1.97 and 2.24 Å (159° apart)", "F3": "1 Ta at 1.90 Å and 1 Ga at 2.58 Å (Ta–F–Ga 166°)", "F4": "1 Ta at 1.89 Å and 1 Ga at 2.80 Å (Ta–F–Ga 163°)"}, "lowest_mixture_of_other_formulas": [{"formula": "TaF5", "space_group": "C2/m", "share_of_atoms": 0.857, "formation_energy_eV_per_atom": -3.468, "structure_is_from": "the Materials Project"}, {"formula": "GaF3", "space_group": "R-3c", "share_of_atoms": 0.095, "formation_energy_eV_per_atom": -2.903, "structure_is_from": "the Materials Project"}, {"formula": "Ga", "share_of_atoms": 0.048}], "energy_above_that_mixture_meV_per_atom": 58}, "notes_on_the_results": {"notes": ["DFT reaches this structure both by itself and after a learned potential has taken the relaxation's first steps. No distortion of lower symmetry was looked for, except any that an order of spins or orbitals brings, so the crystal may be unstable against one.", "Through its 8 F, Ga shares corners with 8 Ta. Through its 7 F, Ta shares corners with 4 Ga and 3 Ta.", "No moments survive from a start with parallel spins.", "The band gap is indirect, from the zone-boundary point k = (0, 0, 1) to Γ. The least direct gap lies at the zone-boundary point k = (0, 0, 1). Here k is in the reciprocal axes of the conventional cell."]}, "run_times": {"relaxation_and_ground_state": ["The learned potential PET-MAD, first guess at the structure, which DFT may not use (28 atoms): 21 s on 4 vCPUs (AMD EPYC).", "r²SCAN single point, 3 runs (28 atoms): from 10 s (16 k-points) to 25 s (3×3×3 k-mesh, spin-polarised) on 4 vCPUs (AMD EPYC), summing to 59 s.", "r²SCAN relaxation, 4 runs (28 atoms): from 8 s (16 k-points, 5 steps) to 15 s (96 k-points, 2 steps) on 16 vCPUs (AMD EPYC), summing to 49 s.", "r²SCAN single point with band energies (28 atoms, 3×3×3 k-mesh, bands at 53 k-points): 14 s on 16 vCPUs (AMD EPYC).", "r²SCAN single point with band energies (28 atoms, 3×3×3 k-mesh, bands at 8 k-points): 16 s on 4 vCPUs (AMD EPYC).", "r²SCAN+SOC single point with band energies, 2 runs (28 atoms, 16 k-points): 17 s (with a search for the band edges over many further k-points) and 18 s (bands at 10 k-points) on 16 vCPUs (AMD EPYC).", "Together these used 33 vCPU-minutes."]}}